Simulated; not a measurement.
{"formula": "Zn2O(SO4)", "space_group": "C2/m", "property": "surface energy and band edges", "of": {"face": "(1 0 0)", "termination": "2 O, with Zn at 0.56 Å beneath it as cut"}, "method": {"name": "r²SCAN on a slab, with HSE06 for the band edges that are marked so", "program": "dft", "known_error": "In our tests on ten faces, ionisation energies were on average 0.4 eV off in HSE06 and 0.8 in r²SCAN, and up to 1.1 and 1.7 too low (MgO), and seven faces' affinities 0.3 and 0.4 eV off on average, and up to 0.9 and 1.2; the surface energy is untested."}, "notes": ["The cut parts a slightly buckled plane of atoms, and a face that ends in the whole plane can have very different values.", "The cut breaks 12.7 Zn–O (2.08 to 2.31 Å) bonds per nm², for the two new faces together.", "The slab is bare and stoichiometric. A learned potential (PET-OMat) chose its cut and starting positions, from which r²SCAN relaxed it, with its middle held. A reconstruction may have been missed.", "The remaining notes are on the crystal's structure and ground state.", "The gap in r²SCAN is typically 20 to 30% too narrow, by our tests."], "caution": "Some of these results are doubtful; see the notes after them.", "structure": {"cell": {"a": 9.685, "b": 6.172, "c": 7.626, "beta": 119.27}, "sites": [["Zn", "4e", 0.25, 0.25, 0], ["Zn", "4i", 0.0718, 0, 0.2184], ["S", "4i", 0.3886, 0, 0.6877], ["O", "4i", 0.1539, 0, 0.0294], ["O", "4i", 0.2811, 0, 0.4711], ["O", "4i", 0.3023, 0, 0.8028], ["O", "8j", -0.006, 0.3058, 0.7433]], "relaxed_in": "r²SCAN", "starting_structure": "a calculated one from the Open Quantum Materials Database", "slab": {"atoms": 80, "thickness_A": 21.1, "surface_cell": {"a": 6.17, "b": 7.63, "gamma": 90.0}}}, "values": {"surface_energy_J_per_m2": null, "ionisation_energy_eV": 7.41, "electron_affinity_eV": 3.45, "ionisation_energy_hse06_eV": 8.36, "electron_affinity_hse06_eV": 2.98, "gap_at_face_eV": 3.96, "tensile_surface_stress_averaged_over_directions_N_per_m": 1.2, "outer_atoms_move_out_from_slab_middle_A": {"O": -0.04}}, "ground_state": {"method": "r²SCAN", "program": "dft", "energy_above_hull_meV_per_atom": 14, "magnetic_order": "none"}, "notes_on_the_results": {"notes": ["Relaxed in a learned potential, the crystal would itself distort in this face's cell. That may have lowered the surface energy by up to 0.04 J/m², so it isn't given as a value. The slab's free planes may have distorted too, so its other values are less sure."]}, "run_times": {"this_property": ["The learned potential PET-OMat, first guess at the structure, which DFT may not use (16 atoms): 24 s on 4 vCPUs (AMD EPYC).", "The learned potential PET-OMat, screening and relaxations of candidate slabs, 3 runs (at most 128 atoms): from 2.2 min (1 face) to 18 min (14 faces) on 16 vCPUs (AMD EPYC), summing to 24 min.", "r²SCAN relaxation in a fixed cell, 6 runs (9 k-points, cell with vacuum): from 15 s (32 atoms, 7 steps) to 58 s (80 atoms, 6 steps) on 16 vCPUs (AMD EPYC), summing to 2.9 min.", "r²SCAN single point, 6 runs (cell with vacuum): from 14 s (48 atoms, 16 k-points) to 36 s (80 atoms, 16 k-points) on 16 vCPUs (AMD EPYC), summing to 2.5 min.", "r²SCAN single point, 7 runs: from 11 s (16 atoms, 72 k-points) to 27 s (32 atoms, 16 k-points, cell with vacuum) on 4 vCPUs (AMD EPYC), summing to 2.1 min.", "r²SCAN single point with band energies, 3 runs (cell with vacuum): from 26 s (48 atoms, 16 k-points, bands at 24 k-points) to 56 s (80 atoms, 16 k-points, bands at 13 k-points) on 16 vCPUs (AMD EPYC), summing to 2.1 min.", "r²SCAN single point with band energies, 2 runs (16 atoms, bands at 1 k-point): 5 s (45 k-points) and 8 s (36 k-points) on 4 vCPUs (AMD EPYC).", "HSE06 single point with band energies (16 atoms, 36 k-points, bands at 2 k-points): 13 s on 16 vCPUs (AMD EPYC).", "HSE06 single point, 3 runs (cell with vacuum): from 34 s (32 atoms, 9 k-points) to 46 s (48 atoms, 4 k-points) on 16 vCPUs (AMD EPYC), summing to 1.9 min.", "Together these used 9.2 vCPU-hours.", "These runs were for 3 cuts of its faces together."]}}